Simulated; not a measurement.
{"formula": "YPO4", "space_group": "I4_1/amd", "property": "the optical frequencies, with the atoms that move in each", "method": {"name": "lattice dynamics at Γ, starting from the crystal as relaxed in B3LYP", "program": "our DFT code", "run_in": "B3LYP", "as_run": ["Our DFT code calculated the vibrations at Γ by perturbation theory in B3LYP, for the relaxed crystal."], "in_general": "The harmonic frequencies at the zone centre of the primitive cell are calculated in the ground state's own method and magnetic order, for a metal or an insulator. They leave out the longitudinal shift, anharmonicity and the rest of the zone, so they can't show that a crystal is stable. Against 15 or more crystals' measurements, r²SCAN's and HSE06's highest frequency was typically 2 or 3% off, more if soft. Our DFT code gives the force constants, or VASP the forces on displaced atoms, from which our own scripts take them. The scripts impose the crystal's symmetry and the acoustic sum rule, and find the modes."}, "notes": ["Our DFT code calculated the vibrations at Γ by perturbation theory in B3LYP, for the relaxed crystal."], "values": {"lowest_optical_vibration_at_Γ_in_cm⁻¹": 132, "highest_vibration_at_Γ_without_the_longitudinal_shift_in_cm⁻¹": 1046}, "structure": {"origin_choice": 2, "cell": {"a": 6.956, "c": 6.059}, "sites": [["Y", "4a", 0, 0.75, 0.125], ["P", "4b", 0, 0.25, 0.375], ["O", "16h", 0, 0.0768, 0.2159]], "relaxed_in": "B3LYP", "starting_structure": "a measured one from the Crystallography Open Database"}, "notes_on_the_results": {"notes": ["Optical vibrations at Γ in cm⁻¹, each with the element that has the largest share of its kinetic energy: 132 (100% O), 158 (×2, 44% O), 179 (85% Y), 204 (×2, 52% Y), 211 (×2, 50% Y), 232 (100% O), 278 (×2, 71% O), 290 (49% Y), 304 (62% O), 327 (×2, 97% O), 332 (100% O), 419 (100% O), 482 (100% O), 519 (×2, 73% O), 551 (100% O), 579 (×2, 79% O), 630 (67% O), 653 (71% O), 972 (100% O), 975 (×2, 58% O), 986 (100% O), 1008 (×2, 58% O), 1044 (59% O), 1046 (54% O). In a polar crystal these are the transverse frequencies.", "Each element's frequency in cm⁻¹, if one of its atoms moved in every primitive cell, all in step, with the other atoms held, as a root mean square over sites and directions: Y 198, P 731 and O 589. The root mean square of all the frequencies at Γ, with the three acoustic ones as zero, is 572 cm⁻¹."]}, "run_times": {"this_calculation": ["Our DFT code, B3LYP DFPT Γ-point phonons with their ground state (12 atoms, 4×4×4 k-mesh): 5.1 min on 16 vCPUs (Intel Xeon)."]}}